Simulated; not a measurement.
{"formula": "PtCu2Zn8", "space_group": "Imm2", "property": "Bader charges", "method": {"name": "r²SCAN, with Bader's analysis of the density", "program": "our DFT code", "known_error": "In our tests on over 100 crystals, our DFT code's and VASP's mean charges of an element differed by 0.01 e in the median, and by about 0.3 e at most, in perchlorates, where our DFT code's match a calculation with all the electrons."}, "notes": ["Sites are numbered by element in the order of the structure's list, and are given only where an element's atoms differ by 0.05 e or more.", "A Bader charge is not an oxidation state: in a salt it's usually smaller, and in an alloy it also counts how the atoms share the space.", "Our own script averages the atoms' charges, and gives any maximum of the density on a bond between two like atoms of a non-metal or metalloid to those atoms.", "Electrons between the atoms, as in an electride, count as an atom's unless the density has a maximum there.", "The values leave out spin–orbit coupling."], "values": {"mean_charges_e": {"Pt": -1.12, "Cu": -0.25, "Zn": 0.2}, "charges_of_unlike_sites_e": {"Zn1": 0.24, "Zn2": 0.22, "Zn3": 0.21, "Zn4": 0.08, "Zn5": 0.29}, "mean_basin_volumes_Å3": {"Pt": 20.9, "Cu": 14.0, "Zn": 13.0}}, "structure": {"cell": {"a": 4.099, "b": 12.008, "c": 6.21}, "sites": [["Pt", "2a", 0, 0, 0], ["Cu", "4d", 0, 0.3485, 0.0483], ["Zn", "2a", 0, 0, 0.5729], ["Zn", "2b", 0, 0.5, 0.7864], ["Zn", "4d", 0, 0.1653, 0.281], ["Zn", "4d", 0, 0.1928, 0.7596], ["Zn", "4d", 0, 0.3665, 0.4656]], "relaxed_in": "r²SCAN", "starting_structure": "a calculated one from the Alexandria database"}, "ground_state": {"method": "r²SCAN", "program": "our DFT code", "energy_above_hull_meV_per_atom": 76, "magnetic_order": "none"}, "notes_on_the_results": {"notes": ["The remaining notes are on the crystal's structure and ground state.", "The crystal's relaxation began in space group C2 with 11 atoms in the primitive cell, and ended within 0.03 Å of the higher symmetry of space group Imm2."]}, "run_times": {"this_property": ["Our DFT code, r²SCAN single point with Bader charges (11 atoms, 576 k-points): 3.0 min on 4 vCPUs (Intel Xeon)."]}}